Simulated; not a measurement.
{"formula": "La2Pt3Ge", "space_group": "Fmmm", "property": "orbital make-up of the electronic states", "method": {"name": "r²SCAN, with Löwdin's projections of the states", "program": "our DFT code", "known_error": "In our tests on 61 crystals, our DFT code and VASP agreed within 0.05 eV on a centre and 1 point on a share nine times in ten, but another choice of orbitals often changes a share by 10 to 60% of itself, and typically moves a centre by 0.1 eV, or by 0.3 for an early metal's d and 0.7 for a metal's p."}, "notes": ["Our DFT code projects the states on free atoms' orbitals, made orthogonal by Löwdin's method, and our own script averages over energy, so counts and shares are approximate.", "A shell's centre is the mean energy of the middle 80% of its filled states, over all its element's atoms, and its marks are the means around their 10% and 90% points. Its count includes its share of the bonds, so a formally empty shell has one too.", "Energies are from the Fermi level, and states are counted down to −12 eV, or −17 for La 5d, Ge 4s and Ge 4p. A shell may have gaps between its marks, so its centre is a mean and needn't be a level. Weight in a distant band can pull a mark far out, and the centre too.", "Densities of states are of both spins, and are converged to about 5%, except beside narrow peaks and in dips. Those at the Fermi level are averaged over about 0.1 eV, so beside a steep edge they take in its tail.", "The rest of the states lies in shells that aren't named, such as most elements' outer s, or in no orbital, as between the atoms. Most metals' empty p shells aren't projected on, so their neighbours' counts and shares take in part of that weight.", "The d shell of La is wide enough to take in part of the neighbours' states, so its weight in the filled states and at the Fermi level can be too high.", "The f shell of La is empty in the free atom, so its count is mixed in from other states, and its weight in the filled states and at the Fermi level depends much on the projection.", "These states are calculated without spin–orbit coupling, which would split Pt 5d."], "structure": {"cell": {"a": 8.141, "b": 8.791, "c": 15.346}, "sites": [["La", "8f", 0.25, 0.25, 0.25], ["La", "8g", 0.2428, 0, 0], ["Pt", "8i", 0, 0, 0.1734], ["Pt", "16m", 0, 0.242, 0.4141], ["Ge", "8i", 0, 0, 0.3346]], "relaxed_in": "r²SCAN", "starting_structure": "a calculated one from the Alexandria database"}, "values": {"filled_shells": {"La 5d": {"electrons_per_atom": 2.0, "centre_eV": -2.83, "lower_mark_eV": -6.1, "upper_mark_eV": -0.4}, "La 4f": {"electrons_per_atom": 0.2, "centre_eV": -2.13, "lower_mark_eV": -4.6, "upper_mark_eV": -0.3}, "Pt 5d": {"electrons_per_atom": 9.0, "centre_eV": -3.31, "lower_mark_eV": -4.9, "upper_mark_eV": -1.6}, "Ge 4s": {"electrons_per_atom": 1.4, "centre_eV": -8.85, "lower_mark_eV": -9.6, "upper_mark_eV": -2.5}, "Ge 4p": {"electrons_per_atom": 2.8, "centre_eV": -3.0, "lower_mark_eV": -5.4, "upper_mark_eV": -0.3}}, "states_at_the_fermi_level_per_eV_per_atom": 0.36, "mean_states_per_eV_per_atom_in_ranges_from_the_fermi_level": {"−1.5 to 0 eV": 0.53, "−0.3 to 0 eV": 0.57, "0 to 0.3 eV": 0.45, "0 to 1.5 eV": 0.71}, "shares_at_the_fermi_level_percent": {"La 5d": 31, "Ge 4p": 26, "Pt 5d": 24, "La 4f": 5, "Ge 4s": 1, "the rest": 13}, "states_at_the_fermi_level_per_eV_per_atom_of_its_element": {"La 5d": 0.33, "La 4f": 0.052, "Pt 5d": 0.17, "Ge 4s": 0.016, "Ge 4p": 0.56}}, "ground_state": {"method": "r²SCAN", "program": "our DFT code", "energy_above_hull_meV_per_atom": 33, "magnetic_order": "none"}, "notes_on_the_results": {"notes": ["Within 1.5 eV of the Fermi level the density of states, per eV and atom and averaged over about 0.1 eV, is highest (0.91) at +1.40 eV. Within 1.5 eV of the Fermi level it is lowest (0.30) at −1.10 eV."]}, "run_times": {"this_property": ["Our DFT code, r²SCAN single point with density of states (12 atoms, 7×7×7 k-mesh, 12×12×12 k-mesh for the density of states): 45 s on 16 vCPUs (AMD EPYC)."]}}